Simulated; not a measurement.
{"formula": "TlCuThTe3", "space_group": "Cmcm", "property": "relaxed structure and formation energy", "method": {"name": "r²SCAN+rVV10", "program": "our DFT code", "known_error": "On compounds with a large volume per atom in our tests, it missed measured formation enthalpies by 0.06 eV per atom and volumes by 1.7% on average."}, "notes": ["A learned potential took the relaxation's first steps, and DFT finished it. No distortion of lower symmetry was looked for, except any that an order of spins or orbitals brings, so the crystal may be unstable against one.", "The values with spin–orbit coupling rest on a further run, with no atom moved. All the others leave it out. In our tests on ThN and ThTe, the coupling raised the formation energy by 0.01 eV per atom in our DFT code, but by 0.06 and 0.03 in VASP.", "The hull is built from a list of measured and predicted phases of these elements, in the same method. Most of those were relaxed by a learned potential and then loosely by DFT, which in a few left the potential's cell as it was.", "In our tests the cohesive energies of 22 transition metals missed by 0.4 eV per atom on average, and a compound carries its elements' errors in proportion.", "In our tests the cohesive energies of Th to Cm missed by up to 1 eV per atom.", "Without spin–orbit coupling, which lowers free atoms of Tl, Pb, Bi and Po, the cohesive energy is too high.", "A label such as Te1 counts that element's sites, in the structure's order.", "The formation energy is relative to hcp Tl, fcc Cu, fcc Th and trigonal Te.", "Our list of phases has no other structure of this formula, so none was compared.", "Thorium has no stable isotope, so this crystal is radioactive.", "r²SCAN+rVV10 puts Cu's and Ag's filled d levels too high, so such a compound's gap is typically 0.6 to 1.1 eV too narrow, and can close."], "structure": {"cell": {"a": 4.366, "b": 15.174, "c": 11.509}, "sites": [["Tl", "4c", 0, 0.2483, 0.25], ["Cu", "4c", 0, 0.5316, 0.25], ["Th", "4a", 0, 0, 0], ["Te", "4c", 0, 0.927, 0.25], ["Te", "8f", 0, 0.3623, 0.5686]], "relaxed_in": "r²SCAN+rVV10", "before_relaxation": {"source": "a calculated one from the Open Quantum Materials Database", "space_group": "Cmcm", "cell": {"a": 4.392, "b": 15.631, "c": 11.584}, "sites": [["Tl", "4c", 0, 0.2473, 0.25], ["Cu", "4c", 0, 0.5312, 0.25], ["Th", "4a", 0, 0, 0], ["Te", "4c", 0, 0.9285, 0.25], ["Te", "8f", 0, 0.3657, 0.5678]]}}, "values": {"formation_energy_eV_per_atom": -0.865, "energy_above_hull_meV_per_atom": 0, "cohesive_energy_eV_per_atom": 4.26, "band_gap_eV": 1.36, "gap_is_direct": false, "least_direct_gap_eV": 1.41, "density_g_per_cm3": 7.69, "volume_Å3_per_atom": 31.77, "magnetic_order": "none", "formation_energy_with_spin_orbit_eV_per_atom": -0.837, "band_gap_with_spin_orbit_eV": 1.26, "least_direct_gap_with_spin_orbit_eV": 1.33, "dimensions_of_bonding": 3, "is_polar": false, "nearest_neighbours_Å": {"Cu–Te": 2.64, "Th–Te": 3.08, "Tl–Te": 3.46}, "neighbours": {"Tl": "8 Te (4 at 3.46, 2 at 3.48 and 2 at 4.05 Å) and 2 Cu at 3.95 Å", "Cu": "4 Te (2 at 2.64 and 2 at 2.70 Å) [CuTe₄ tetrahedron, angles 105 to 111°]", "Th": "6 Te (2 at 3.08 and 4 at 3.12 Å) [ThTe₆ octahedron]", "Te1": "2 Cu at 2.70 Å (108° apart), 2 Th at 3.08 Å and 2 Tl at 3.48 Å", "Te2": "1 Cu at 2.64 Å, 2 Th at 3.12 Å and 3 Tl (2 at 3.46 and 1 at 4.05 Å)"}, "shortest_distances_of_other_pairs_Å": {"Cu–Th": 3.64}, "lowest_mixture_of_other_formulas": [{"formula": "TlTh2Te6", "space_group": "Immm", "share_of_atoms": 0.5, "formation_energy_eV_per_atom": -1.093, "structure_is_by_analogy": true}, {"formula": "Tl2ThTe3", "space_group": "C2/m", "share_of_atoms": 0.333, "formation_energy_eV_per_atom": -0.927, "structure_is_from": "Alexandria"}, {"formula": "Cu", "share_of_atoms": 0.167}], "energy_above_that_mixture_meV_per_atom": -10}, "notes_on_the_results": {"notes": ["No moments survive from a start with parallel spins.", "The band gap is indirect, from a point near k = (0, 0.46, 0.14) to the zone-boundary point k = (0, 1, 0). At their nearest, the two edges' k-points lie 0.24 Å⁻¹ apart. The least direct gap lies at the zone-boundary point k = (0, 1, 0). Here k is in the reciprocal axes of the conventional cell."]}, "run_times": {"relaxation_and_ground_state": ["The learned potential PET-MAD, first guess at the structure, which DFT may not use (12 atoms): 10 s on 4 vCPUs (AMD EPYC).", "Our DFT code, r²SCAN+rVV10 single point, 2 runs (12 atoms): 13 s (20 k-points) and 74 s (24 k-points, spin-polarised) on 4 vCPUs.", "Our DFT code, r²SCAN+rVV10 relaxation (12 atoms, 24 k-points, 10 steps): 2.6 min on 4 vCPUs (Intel Xeon).", "Our DFT code, r²SCAN+rVV10 relaxation (12 atoms, 120 k-points, 3 steps): 33 s on 16 vCPUs (AMD EPYC).", "Our DFT code, r²SCAN+rVV10 single point with band energies (12 atoms, 24 k-points, bands at 49 k-points): 10 s on 16 vCPUs (AMD EPYC).", "Our DFT code, r²SCAN+rVV10 single point with band energies, 2 runs (12 atoms, 24 k-points): 18 s (bands at 11 k-points) and 35 s (bands at 10 k-points) on 4 vCPUs.", "Our DFT code, r²SCAN+rVV10+SOC single point with band energies (12 atoms, 20 k-points, bands at 10 k-points): 53 s on 16 vCPUs (AMD EPYC).", "Together these used 46 vCPU-minutes."]}}